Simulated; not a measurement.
{"material": "amorphous SiO₂/largely crystalline HfO₂ with an oxide layer of 75% Ga and 25% C", "family": "dipole layers between amorphous silica and largely crystalline hafnia", "design": {"dopant": "C", "codopant": "Ga", "share": 75}, "added_cations_1e14_per_cm2": {"C": 1.81, "Ga": 5.44}, "method": "Learned potentials made this structure. NEP89 quenched the two films, and PET-MAD relaxed them, and then, with every mass set to 25 u, melted the middle of the stack at 5000 K, held it at 3200 K for 4.5 ps, cooled it to 1400 K in 9 ps and then to 100 K, and relaxed it. r²SCAN at 500 eV (PAW, Γ point, dipole correction) then relaxed it for up to 12 steps, towards 0.12 eV/Å. Atoms tagged 0 stayed where the potentials put them, and those tagged 2 moved as one body. The undoped stacks' and crystalline oxides' values were calculated beforehand in the DFT code, with the same PAW files. A threshold shift is the vacuum step of a blank, which is the same stack with a layer of HfO₂, less this stack's. In trials with C alone, no chain of bonds joined the silica to the hafnia in 12 of 16 cells. The shift of such a cell is that of two separate faces with the oxide between them, and not of a bonded gate stack. About half of the carbon was free CO₂.", "check_against_measurements": "This method missed its check: for six elements, differences between mean shifts were 0.32 V off, where 0.25 was allowed and predicting no change gives 0.44. That supports a large change's direction, and not its size. The other quantities are unchecked. No measured shift was compared for C. No measured shift was compared for Ga.", "limits": "There is no silicon channel, gate metal or fixed charge, and the layer was put at the interface by hand. The potentials have no explicit long-range electrostatics. PET-MAD's energies favour large dipoles more than r²SCAN's do, so it probably exaggerates differences between layers. The slab's free faces can set its gap. The melt's height is fixed by an assumed volume for each oxide, which the added thickness mostly repeats.", "note": "This is one small glass. Its step scatters from glass to glass by 0.6 to 1.2 V, depending on the layer, so only the mean of many is a prediction. A state's shares are as the DFT code divides it among the atoms, and another division would give other shares.", "zero_of_the_shifts": "The blank only adds HfO₂ to HfO₂, which should shift nothing, yet its vacuum step lies 0.26 ± 0.05 V from that of the stack with no layer, for an unknown cause. So the zero of these shifts is unsure by about that much, and those from the blank were mostly more negative than the measured ones.", "threshold_shift_of_all_cells_V": {"mean": 0.051, "standard_error": 0.082, "cells": 126, "mean_from_the_stack_with_no_layer": 0.314}, "r2SCAN": {"vacuum_step_hafnia_less_silica_eV": -2.514, "slab_gap_eV": 3.898, "highest_filled_state_shares": {"O": 0.94, "Si": 0.01, "Hf": 0.04, "Ga": 0.02, "C": 0.0}, "lowest_empty_state_shares": {"O": 0.39, "Si": 0.0, "Hf": 0.61, "Ga": 0.0, "C": 0.0}, "threshold_shift_V": 0.587, "largest_force_left_eV_per_angstrom": 0.354, "dopants": {"C": {"effective_coordination_number": 2.97, "oxygen_bond_angstrom": 1.281, "share_of_its_oxygens_on_Si": 0.0, "share_of_its_oxygens_on_Hf": 0.67}, "Ga": {"effective_coordination_number": 4.1, "oxygen_bond_angstrom": 1.874, "share_of_its_oxygens_on_Si": 0.29, "share_of_its_oxygens_on_Hf": 0.62}}, "Si_O_Si_bridges": 45, "oxygens_on_one_Si": 6, "O_O_bonds": 0}, "structure_from_the_learned_potentials": {"cell_angstrom": [10.5, 10.5, 29.0], "elements": "O O O O Si O O Si Si Si O O Si O O O O Si Si O O O O O Si Si O Si O O O O O Si Si Si O Si Si Si Si O O O O O O Si O O O O O O O O O O Si Si Si O O Si O O Si O O O Si O O O O O Hf O O Hf O O O O Hf O O O O O O O Hf O Hf O Hf O O Hf O O Hf Hf Hf Hf O Hf Hf O O Hf O O Hf O O O O O O Hf Hf O Hf O O O O O Hf Hf Hf O O Hf O Hf O O Hf O O O Ga Ga O Ga O O O O O O O C O Ga O O C O Ga O Ga", "tags": "101101000001100010010001011001010111111110001101100101011110111010010001211112222122122111112211122211121112211212122121211121121212222212211222111111111111111111111", "positions_angstrom": [[2.573, 6.994, 10.047], [8.428, 9.501, 7.489], [1.294, 2.409, 9.679], [10.332, 7.172, 13.063], [6.46, 1.243, 6.012], [7.128, 6.697, 11.864], [7.334, 5.438, 5.729], [0.918, 10.482, 6.526], [5.293, 10.36, 8.257], [8.407, 6.592, 6.188], [3.147, 2.494, 6.095], [9.022, 4.976, 12.605], [6.508, 7.997, 11.088], [2.041, 4.934, 6.066], [6.105, 4.55, 7.979], [6.341, 0.931, 7.605], [5.082, 10.435, 9.907], [0.314, 2.493, 8.339], [7.405, 8.448, 8.184], [1.433, 10.387, 10.216], [0.814, 1.424, 7.249], [8.409, 8.034, 5.357], [5.873, 8.886, 7.796], [4.562, 5.186, 10.182], [0.693, 5.272, 6.933], [5.162, 10.498, 11.592], [5.562, 1.524, 12.006], [3.574, 0.929, 6.14], [9.287, 2.164, 8.732], [5.391, 2.815, 9.778], [3.861, 0.274, 7.616], [3.894, 10.3, 12.607], [2.281, 0.068, 5.628], [0.39, 9.549, 9.288], [2.752, 5.334, 13.446], [10.467, 5.716, 12.371], [6.713, 5.262, 14.035], [1.038, 6.695, 9.691], [9.034, 1.259, 10.062], [7.424, 5.238, 12.538], [2.692, 0.473, 13.538], [7.872, 6.982, 7.68], [10.147, 10.115, 5.578], [5.003, 0.852, 5.342], [6.296, 9.361, 11.962], [0.182, 8.049, 9.776], [0.218, 3.897, 7.598], [6.356, 2.539, 11.05], [1.885, 1.34, 12.369], [9.927, 5.966, 6.162], [1.153, 6.205, 8.161], [5.002, 7.644, 10.629], [7.592, 0.254, 5.352], [1.984, 9.696, 14.284], [3.555, 4.084, 8.106], [7.568, 1.604, 10.543], [3.462, 6.313, 12.349], [6.769, 3.943, 11.768], [1.126, 1.326, 10.948], [6.264, 4.364, 6.347], [3.887, 6.508, 10.818], [9.454, 10.267, 9.59], [0.28, 5.74, 10.761], [4.898, 4.13, 9.02], [10.047, 1.558, 11.297], [6.743, 2.852, 5.898], [3.355, 4.049, 6.48], [1.229, 4.912, 13.007], [0.94, 9.397, 7.73], [4.732, 4.597, 5.792], [8.635, 9.6, 5.879], [7.431, 8.352, 9.802], [4.664, 9.501, 21.842], [0.34, 6.483, 18.75], [6.033, 0.408, 19.056], [5.308, 4.568, 16.122], [7.165, 5.663, 16.137], [7.433, 0.755, 23.602], [2.135, 9.499, 21.636], [0.893, 2.502, 23.224], [7.433, 7.757, 23.614], [8.379, 5.935, 17.939], [7.433, 4.25, 23.608], [4.99, 4.255, 23.651], [7.116, 2.161, 16.224], [4.989, 7.749, 23.653], [4.668, 2.504, 21.837], [8.552, 7.7, 19.955], [8.72, 2.265, 18.024], [8.551, 4.219, 19.903], [3.335, 4.167, 19.989], [3.307, 2.712, 17.739], [6.138, 2.502, 23.231], [9.911, 9.501, 21.845], [4.672, 4.244, 18.07], [8.494, 7.209, 15.774], [7.342, 2.638, 19.525], [4.991, 0.754, 23.653], [7.384, 6.01, 21.653], [6.136, 9.501, 23.234], [9.309, 9.608, 14.401], [3.1, 7.752, 19.776], [9.985, 0.575, 18.302], [0.888, 6.002, 23.227], [2.09, 2.471, 19.444], [2.258, 9.735, 19.324], [0.563, 5.017, 16.584], [3.55, 7.752, 22.122], [6.132, 6.003, 23.234], [0.784, 4.066, 19.468], [8.165, 3.988, 16.25], [8.797, 7.753, 22.135], [8.504, 0.715, 19.996], [7.383, 9.503, 21.649], [7.102, 6.095, 19.535], [4.667, 6.004, 21.834], [10.245, 4.256, 23.655], [8.378, 0.831, 15.385], [2.186, 7.755, 23.6], [5.973, 7.9, 19.551], [9.913, 6.005, 21.841], [1.954, 5.79, 19.578], [7.369, 9.384, 19.615], [3.327, 0.821, 20.004], [3.553, 4.253, 22.119], [2.908, 1.524, 14.804], [5.994, 4.395, 19.685], [2.14, 2.504, 21.636], [2.982, 7.879, 16.964], [2.186, 4.249, 23.593], [9.936, 4.172, 17.884], [3.555, 0.752, 22.119], [8.801, 4.254, 22.134], [10.246, 0.753, 23.654], [9.916, 2.506, 21.841], [0.891, 9.499, 23.226], [0.728, 2.287, 17.555], [8.803, 0.753, 22.131], [2.186, 0.75, 23.59], [5.743, 0.424, 16.842], [9.64, 7.73, 17.774], [2.137, 6.008, 21.64], [10.244, 7.75, 23.658], [7.388, 2.508, 21.647], [9.837, 7.825, 14.632], [2.003, 9.171, 16.018], [2.157, 0.031, 17.31], [4.419, 7.639, 18.27], [0.549, 7.854, 16.115], [6.154, 2.428, 14.623], [0.85, 0.838, 19.73], [3.078, 5.607, 17.911], [4.459, 9.633, 18.137], [10.245, 0.007, 16.221], [3.698, 4.026, 13.498], [5.397, 0.016, 17.969], [5.772, 6.258, 17.788], [1.969, 6.249, 16.424], [2.744, 6.136, 14.826], [6.135, 2.763, 17.902], [9.315, 10.468, 15.336], [0.39, 9.135, 18.664], [5.219, 3.926, 14.375], [8.456, 9.465, 17.936], [2.288, 1.732, 16.496]]}, "structure_after_r2SCAN": {"cell_angstrom": [10.5, 10.5, 29.0], "elements": "O O O O Si O O Si Si Si O O Si O O O O Si Si O O O O O Si Si O Si O O O O O Si Si Si O Si Si Si Si O O O O O O Si O O O O O O O O O O Si Si Si O O Si O O Si O O O Si O O O O O Hf O O Hf O O O O Hf O O O O O O O Hf O Hf O Hf O O Hf O O Hf Hf Hf Hf O Hf Hf O O Hf O O Hf O O O O O O Hf Hf O Hf O O O O O Hf Hf Hf O O Hf O Hf O O Hf O O O Ga Ga O Ga O O O O O O O C O Ga O O C O Ga O Ga", "tags": "101101000001100010010001011001010111111110001101100101011110111010010001211112222122122111112211122211121112211212122121211121121212222212211222111111111111111111111", "positions_angstrom": [[2.734, 7.126, 9.892], [8.428, 9.501, 7.489], [1.314, 2.416, 9.659], [10.706, 6.925, 12.914], [6.46, 1.243, 6.012], [7.369, 6.663, 11.749], [7.334, 5.438, 5.729], [0.918, 10.482, 6.526], [5.293, 10.36, 8.257], [8.407, 6.592, 6.188], [3.147, 2.494, 6.095], [9.233, 4.834, 12.37], [6.653, 7.981, 11.094], [2.041, 4.934, 6.066], [6.105, 4.55, 7.979], [6.341, 0.931, 7.605], [5.158, 10.392, 9.887], [0.314, 2.493, 8.339], [7.405, 8.448, 8.184], [1.475, 10.371, 10.178], [0.814, 1.424, 7.249], [8.409, 8.034, 5.357], [5.873, 8.886, 7.796], [4.626, 5.216, 10.157], [0.693, 5.272, 6.933], [5.316, 10.452, 11.529], [5.623, 1.495, 11.948], [3.574, 0.929, 6.14], [9.287, 2.164, 8.732], [5.359, 2.783, 9.746], [3.861, 0.274, 7.616], [4.012, 10.162, 12.439], [2.281, 0.068, 5.628], [0.426, 9.511, 9.287], [2.947, 5.016, 13.2], [10.732, 5.473, 12.225], [6.972, 5.169, 13.812], [1.19, 6.719, 9.656], [9.066, 1.211, 10.032], [7.651, 5.162, 12.313], [2.849, 0.375, 13.329], [7.872, 6.982, 7.68], [10.147, 10.115, 5.578], [5.003, 0.852, 5.342], [6.485, 9.365, 11.952], [0.264, 8.018, 9.835], [0.218, 3.897, 7.598], [6.399, 2.486, 10.946], [1.998, 1.304, 12.267], [9.927, 5.966, 6.162], [1.153, 6.205, 8.161], [5.118, 7.63, 10.767], [7.592, 0.254, 5.352], [2.121, 9.62, 14.08], [3.555, 4.084, 8.106], [7.572, 1.498, 10.461], [3.362, 6.238, 12.218], [6.924, 3.909, 11.554], [1.167, 1.309, 10.887], [6.264, 4.364, 6.347], [3.948, 6.542, 10.759], [9.494, 10.224, 9.576], [0.608, 5.596, 10.656], [4.898, 4.13, 9.02], [10.087, 1.516, 11.268], [6.743, 2.852, 5.898], [3.355, 4.049, 6.48], [1.405, 4.547, 12.878], [0.94, 9.397, 7.73], [4.732, 4.597, 5.792], [8.635, 9.6, 5.879], [7.497, 8.37, 9.785], [5.058, 9.207, 21.458], [0.765, 6.46, 18.653], [6.432, 0.079, 18.472], [5.592, 4.356, 15.801], [7.48, 5.472, 15.828], [7.827, 0.461, 23.217], [2.529, 9.206, 21.252], [1.287, 2.208, 22.84], [7.826, 7.463, 23.229], [8.728, 5.686, 17.66], [7.826, 3.956, 23.224], [5.383, 3.962, 23.266], [7.568, 1.979, 15.763], [5.383, 7.456, 23.269], [5.062, 2.21, 21.453], [8.889, 7.44, 19.602], [9.007, 1.938, 17.602], [8.954, 3.843, 19.478], [3.723, 3.856, 19.637], [3.632, 2.471, 17.411], [6.532, 2.208, 22.846], [10.305, 9.207, 21.46], [5.018, 3.959, 17.715], [8.803, 6.988, 15.494], [7.655, 2.325, 19.107], [5.385, 0.46, 23.269], [7.778, 5.716, 21.268], [6.53, 9.207, 22.85], [9.599, 9.434, 14.062], [3.522, 7.548, 19.421], [10.297, 0.301, 17.954], [1.281, 5.708, 22.842], [2.438, 2.202, 19.1], [2.503, 9.452, 19.053], [0.79, 4.978, 16.481], [3.944, 7.458, 21.737], [6.526, 5.709, 22.85], [1.15, 3.818, 19.107], [8.559, 3.826, 15.947], [9.191, 7.46, 21.751], [8.839, 0.431, 19.62], [7.776, 9.209, 21.264], [7.416, 5.857, 19.19], [5.06, 5.71, 21.45], [10.639, 3.962, 23.271], [8.992, 0.911, 14.792], [2.58, 7.461, 23.216], [6.305, 7.633, 19.252], [10.307, 5.711, 21.456], [2.304, 5.505, 19.213], [7.696, 9.11, 19.23], [3.691, 0.496, 19.611], [3.946, 3.959, 21.734], [3.232, 1.404, 14.558], [6.382, 4.105, 19.307], [2.533, 2.21, 21.252], [3.28, 7.652, 16.63], [2.58, 3.955, 23.209], [10.188, 3.841, 17.566], [3.948, 0.458, 21.735], [9.194, 3.96, 21.749], [10.64, 0.459, 23.269], [10.309, 2.212, 21.457], [1.285, 9.206, 22.841], [1.034, 2.043, 17.224], [9.197, 0.459, 21.746], [2.58, 0.456, 23.205], [6.494, 0.17, 16.224], [9.996, 7.422, 17.483], [2.53, 5.714, 21.256], [10.638, 7.456, 23.273], [7.782, 2.214, 21.262], [10.114, 7.679, 14.383], [2.281, 8.968, 15.753], [2.562, -0.21, 17.056], [4.775, 7.412, 17.875], [0.864, 7.655, 15.823], [6.581, 2.385, 14.224], [1.165, 0.602, 19.41], [3.452, 5.381, 17.596], [5.208, 9.184, 17.213], [10.553, -0.206, 15.894], [4.051, 3.854, 13.007], [6.033, -0.341, 17.272], [6.121, 6.03, 17.458], [2.284, 6.052, 16.166], [3.087, 5.571, 14.68], [6.48, 2.495, 17.464], [9.714, 10.368, 14.916], [0.689, 8.939, 18.314], [5.473, 3.773, 14.049], [8.799, 9.147, 17.569], [2.59, 1.487, 16.219]]}, "run_times": ["melt and quench of 2 cells with the learned potential PET-MAD, 64 runs (165 atoms): 2,053 to 5,381 s each on 4 vCPUs (AMD EPYC, Intel Xeon).", "r²SCAN relaxation, 126 runs (165 atoms): 139 to 1,157 s each on 16 vCPUs (AMD EPYC, Intel Xeon).", "HSE06 single point, 4 runs (165 atoms): 400 to 751 s each on 16 vCPUs (AMD EPYC, Intel Xeon)."]}